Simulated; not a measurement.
{"formula": "CdReO4Cl", "space_group": "C2/m", "property": "orbital make-up of the electronic states", "method": {"name": "r²SCAN, with Löwdin's projections of the states", "program": "our DFT code", "known_error": "In our tests on 61 crystals, our DFT code and VASP agreed within 0.05 eV on a centre and 1 point on a share nine times in ten, but another choice of orbitals often changes a share by 10 to 60% of itself, and typically moves a centre by 0.1 eV, or by 0.3 for an early metal's d and 0.7 for a metal's p."}, "notes": ["Our DFT code projects the states on free atoms' orbitals, made orthogonal by Löwdin's method, and our own script averages over energy, so counts and shares are approximate.", "A shell's centre is the mean energy of the middle 80% of its filled states, over all its element's atoms, and its marks are the means around their 10% and 90% points. Its count includes its share of the bonds, so a formally empty shell has one too.", "What a shell has below the lowest energy that is counted, as in the 2s bands of N, O and F, is left out, so its count can be short.", "In our tests against measurement (in arXiv:1505.05245 and arXiv:2007.11150), r²SCAN put the d states of Zn and Cd 1.6 to 3.2 eV too high.", "Energies are from the valence-band top, and states are counted down to −12 eV, or −17 for Cd 4d. A shell may have gaps between its marks, so its centre is a mean and needn't be a level. Weight in a distant band can pull a mark far out, and the centre too.", "The shares of the highest filled and the lowest empty state are means over any states that are degenerate with them. Those within 0.3 eV can differ, since a flatter band nearby can outweigh that state.", "The rest of the states lies in shells that aren't named, such as most elements' outer s, or in no orbital, as between the atoms. Most metals' empty p shells aren't projected on, so their neighbours' counts and shares take in part of that weight.", "These states are calculated without spin–orbit coupling, which would split Re 5d.", "The remaining notes are on the crystal's structure and ground state.", "The gap in r²SCAN is typically 20 to 30% too narrow, by our tests."], "values": {"filled_shells": {"Cd 4d": {"electrons_per_atom": 9.9, "centre_eV": -6.31, "lower_mark_eV": -6.9, "upper_mark_eV": -4.5}, "Re 5d": {"electrons_per_atom": 3.8, "centre_eV": -5.09, "lower_mark_eV": -6.3, "upper_mark_eV": -4.4}, "O 2p": {"electrons_per_atom": 4.8, "centre_eV": -3.0, "lower_mark_eV": -5.7, "upper_mark_eV": -1.4}, "Cl 3p": {"electrons_per_atom": 5.7, "centre_eV": -0.81, "lower_mark_eV": -2.7, "upper_mark_eV": -0.1}}, "shares_within_0.3_eV_of_the_valence_band_top_percent": {"Cl 3p": 91, "O 2p": 4, "Cd 4d": 3, "the rest": 1}, "shares_within_0.3_eV_of_the_conduction_band_bottom_percent": {"Re 5d": 48, "O 2p": 43, "Cl 3p": 1, "the rest": 8}, "shares_of_the_highest_filled_state_percent": {"Cl 3p": 98, "Cd 4d": 1, "O 2p": 1}, "shares_of_the_lowest_empty_state_percent": {"Re 5d": 47, "O 2p": 38, "Cl 3p": 2, "the rest": 13}}, "structure": {"cell": {"a": 9.2, "b": 7.347, "c": 9.823, "beta": 119.72}, "sites": [["Cd", "4i", 0.1584, 0, 0.1992], ["Re", "4i", 0.3564, 0, 0.6578], ["O", "4i", 0.2079, 0, 0.4606], ["O", "4i", 0.4468, 0, 0.3236], ["O", "8j", 0.17, 0.3088, 0.2549], ["Cl", "4i", 0.157, 0, 0.9406]], "relaxed_in": "r²SCAN", "starting_structure": "a calculated one from the Alexandria database"}, "ground_state": {"method": "r²SCAN", "program": "our DFT code", "energy_above_hull_meV_per_atom": 11, "magnetic_order": "none"}, "run_times": {"this_property": ["Our DFT code, r²SCAN single point with density of states (14 atoms, 5×5×5 k-mesh, 10×10×10 k-mesh for the density of states): 57 s on 16 vCPUs (Intel Xeon)."]}}